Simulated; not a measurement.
{"formula": "AlPO4", "space_group": "P3_121", "property": "point defect", "of": {"defect": "Al vacancy"}, "method": {"name": "r²SCAN supercell at one k-point, searched from several starting structures in PBEsol, corrected for its size, and set against HSE06's band edges", "program": "VASP 6.6.1, with our DFT code for the band edges and the permittivity, and pydefect 0.10.1 for the correction"}, "notes": ["Each charge's spin was chosen at a k-point that splits degenerate levels, and in PBEsol unless another came close there, so a higher one may be the true one. Only the nearest neighbours are listed, so longer bonds may be left out.", "The remaining notes are on the crystal's structure and ground state.", "The gap in r²SCAN is typically 20 to 30% too narrow, by our tests."], "caution": "Some of these results are doubtful; see the notes after them.", "structure": {"cell": {"a": 4.952, "c": 10.972}, "sites": [["Al", "3a", 0.4658, 0, "1/3"], ["P", "3b", 0.4659, 0, "5/6"], ["O", "6c", 0.1229, 0.7069, 0.2694], ["O", "6c", 0.1557, 0.7413, 0.7833]], "relaxed_in": "r²SCAN", "starting_structure": "a measured one from the Crystallography Open Database"}, "values": {"stable_charges": null, "transition_levels": null, "formation_energy_with_fermi_level_at_valence_band_top_eV": null, "formation_energy_with_fermi_level_in_mid_gap_eV": null}, "ground_state": {"method": "r²SCAN", "program": "our DFT code", "energy_above_hull_meV_per_atom": 0, "magnetic_order": "none"}, "notes_on_the_results": {"notes": ["Charges from +3 to −3 were calculated, in a supercell of 72 atoms whose images lie 9.9 Å apart. There, at one mean-value k-point, away from Γ, VASP relaxed 53 defect structures with PBEsol, and then, with r²SCAN, the best at each charge that the defect held. A relaxation stops, often at its first step in the second functional, once it is predicted to gain under 4 meV more in the first or 8 meV in the second, and that gain is counted. One that runs out of steps may have up to 50 meV left. The size correction (after Kumagai and Oba) uses a static permittivity of 4.5.", "The band edges are HSE06's, by our DFT code, 7.7 eV apart. Aligned by the mean electrostatic potential, HSE06's valence-band top lies 0.88 eV below r²SCAN's, and its conduction-band bottom 0.31 eV above r²SCAN's, whose gap is 6.53 eV with the supercell's settings. Unless it is said below, a deep level stays put while those edges move, so its depth changes by that edge's shift.", "The defect's levels aren't settled, since at a charge of +3, +1 and −3 the whole cell rearranged. Started from the same rearrangement, the perfect supercell gains nothing that matters in PBEsol, so the rearrangement is the defect's own, and reaches too far for this cell.", "The study goes on without counting those runs of the defect, so none of the numbers below is settled. That leaves no calculated state at a charge of −3, though one there may be stable. It may lie far lower, so any formation energy below may be far too high, and any charge beyond those that were calculated is a guess. As the Fermi level rises through the gap, the defect's charge goes from +2 to +1, then 0, then −1, then −2. (+2/+1) lies 1.50 eV above the valence-band top and 6.21 eV below the conduction-band bottom. (+1/0) lies 1.81 eV above the valence-band top and 5.91 eV below the conduction-band bottom. (0/−1) lies 2.85 eV above the valence-band top and 4.86 eV below the conduction-band bottom. (−1/−2) lies 3.42 eV above the valence-band top and 4.29 eV below the conduction-band bottom.", "At a charge of −2, with one unpaired electron and 78% of the atoms' spin on four O, its 4 nearest O (at first 1.74 Å away) move about 0.2 Å outwards. At a charge of −1, with two unpaired electrons and 79% of the atoms' spin on four O, its 4 nearest O (at first 1.74 Å away) move about 0.1 Å outwards. At a charge of 0, with one unpaired electron and 83% of the atoms' spin on two O, one O atom nearby moves 1.2 Å, and then has 1 O at 1.48 Å and 1 P at 1.63 Å, while 5 other O atoms move 0.6 to 0.8 Å. At a charge of +1, one O atom nearby moves 2.4 Å, into the empty site, and then has 2 O at 1.40 to 1.54 Å. At a charge of +2, with one unpaired electron and 74% of the atoms' spin on one O, one O atom nearby moves 2.4 Å, into the empty site, and then has 2 O at 1.40 to 1.51 Å.", "Formation energy, not settled: 5.42 eV with the Fermi level in mid-gap (3.56 eV at the valence-band top and −2.29 eV at the conduction-band bottom), under the conditions of growth that favour the defect most, with a chemical potential, counted from the element at 0 K, of −7.49 eV for Al, in equilibrium with O₂ gas at 1000 K and 1 bar and solid AlP₃O₉ from the Materials Project. Under the conditions that favour it least, it costs 4.55 eV more. Where the energy is below zero, the defect would form until it had moved the Fermi level.", "At a charge of −1 the defect can capture an electron from the conduction-band bottom, which frees 4.29 eV. Its luminescence isn't settled, since its levels aren't, so these numbers are only for information. The atoms then move, by 3.0 amu^½ Å in mass-weighted distance, and give 0.88 eV to phonons, so the emission peaks at 3.42 eV. Of that relaxation, 0.44 eV is the correction for the cell's size, mostly for the ions' polarisation beyond it. The motion and its forces are only those within the cell. By the forces that set off that motion, the phonons' mean energy is 100 meV, and so the Huang–Rhys factor is 8.7. That makes the band 0.70 eV wide at half its height in the cold, and 0.71 eV at 300 K. The two states' parabolas cross 3.3 eV up, which is the classical barrier to capture without light. Any error in HSE06's gap passes into these energies.", "At a charge of +3, +2, +1, −1 and −3 at least one starting structure didn't settle, or rearranged the whole cell, and is left out. At a charge of −1 or above, the vacancy's holes can bond the anions around it in many ways. So further starting structures brought those anions together, or moved one towards the empty site. The most promising new structures, if any, were also relaxed in r²SCAN, and count where it finds them clearly lower. A still lower one isn't ruled out.", "These further numbers aren't settled. States at a charge of +3, +1 and −3 aren't counted, since the whole cell rearranged. If they are counted, then by r²SCAN's own states, at +3, +2, +1, 0, −1, −2 and −3, (+3/+1) lies 0.75 eV above the valence-band top, (+1/−1) lies 2.94 eV above the valence-band top and (−1/−3) lies 3.31 eV above the valence-band top. The formation energy in mid-gap is then 4.77 eV, under the conditions of growth that favour the defect most."], "on_the_method": {"known_error": "This sort of defect wasn't checked systematically, but donors' levels deeper than 0.1 eV were 0.4 eV from measured ones on average, and anion vacancies' 0.6 eV; formation energies were 0.5 eV off for Schottky and Frenkel pairs, nearly all in halides, and a like calculation of neutral oxygen vacancies was 0.8 eV off."}}, "run_times": {"this_property": ["Our DFT code, r²SCAN single point (18 atoms, 75 k-points): 11 s on 4 vCPUs (AMD EPYC).", "Our DFT code, HSE06 single point with band energies (18 atoms, 36 k-points, bands at 1 k-point): 36 s on 16 vCPUs (AMD EPYC).", "Our DFT code, r²SCAN single point with band energies (18 atoms, 108 k-points, bands at 4 k-points): 8 s on 4 vCPUs (AMD EPYC).", "Our DFT code, r²SCAN DFPT Γ-point phonons, permittivity and Born charges with their ground state (18 atoms, 75 k-points, further k-points of its own for the field's response): 34 s on 16 vCPUs (AMD EPYC).", "pydefect, finite-size charge corrections, 63 runs: 2 to 5 s each on 4 vCPUs (AMD EPYC), summing to 2.5 min.", "Its runs, timed or not, include those on the perfect crystal, and any on an element, but not those behind its hull of competing phases."]}}